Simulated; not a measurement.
{"formula": "Mg3TeO6", "space_group": "R-3", "property": "point defect", "of": {"defect": "Cl on O's site", "site": ["O", "18f", 0.0291, 0.2017, 0.4006]}, "method": {"name": "HSE06 supercell at one k-point, with the atoms held where r²SCAN left them after a search in PBEsol, and corrected for its size", "program": "VASP 6.6.1, with our DFT code for the band gap and the permittivities, and pydefect 0.10.1 for the correction", "known_error": "Twenty donors' levels were 0.13 eV from measured ones on average, but the eight deeper than 0.1 eV were 0.3 off and the worst 1.2."}, "notes": ["Charges from +1 to −1 were calculated, in a supercell of 80 atoms whose images lie 10.3 Å apart. There, at one mean-value k-point, away from Γ, VASP relaxed twelve defect structures with PBEsol, and then, with r²SCAN, the best at each charge that the defect held. A relaxation stops, often at its first step in the second functional, once it is predicted to gain under 4 meV more in the first or 8 meV in the second, and that gain is counted. One that runs out of steps may have up to 50 meV left. The size correction (after Kumagai and Oba) uses a static permittivity of 7.6 to 9.2 by axis. Of two sites it is on the one that is lowest at a charge of +1, by 0.62 eV in PBEsol. Its other charges were started only there, and on another site its levels may differ.", "VASP then ran HSE06 on three of the defect's structures and on the perfect cell, with the atoms held. Those are the states that were stable in r²SCAN or might become so, and the hybrid hasn't tested any other charge. The valence-band top is the perfect cell's highest level, moved by r²SCAN's step from its k-point to the true top, and the gap of 5.1 eV is HSE06's by our DFT code. These values leave out spin–orbit coupling, which hardly changes the ground state's gap.", "Only the nearest neighbours are listed, so longer bonds may be left out.", "The remaining notes are on the crystal's structure and ground state.", "The gap in r²SCAN is typically 20 to 30% too narrow, by our tests."], "caution": "Some of these results are doubtful; see the notes after them.", "structure": {"cell": {"a": 8.6, "c": 10.323}, "sites": [["Mg", "18f", 0.0404, 0.2654, 0.2111], ["Te", "3a", 0, 0, 0], ["Te", "3b", 0, 0, 0.5], ["O", "18f", 0.025, 0.1857, 0.8844], ["O", "18f", 0.0291, 0.2017, 0.4006]], "relaxed_in": "r²SCAN", "starting_structure": "a calculated one from the Materials Project"}, "values": {"host_band_gap_eV": 5.1, "stable_charges": [1, 0, -1], "transition_levels": [{"charges": "+1/0", "above_valence_band_eV": 4.15, "below_conduction_band_eV": 0.95}, {"charges": "0/-1", "above_valence_band_eV": 4.25, "below_conduction_band_eV": 0.85}]}, "ground_state": {"method": "r²SCAN", "program": "our DFT code", "energy_above_hull_meV_per_atom": 0, "magnetic_order": "none"}, "notes_on_the_results": {"notes": ["As the Fermi level rises through the gap, the defect's charge goes from +1 to 0, then −1. (+1/0) lies 4.15 eV above the valence-band top and 0.95 eV below the conduction-band bottom. (0/−1) lies 4.25 eV above the valence-band top and 0.85 eV below the conduction-band bottom.", "Counting from the valence-band top, the study from r²SCAN's energies, in the same gap, has (+1/0) at 4.18 eV; (0/−1) at 4.29 eV.", "At a charge of +1, it has 3 Mg at 2.30 to 2.51 Å, 1 Te at 2.42 Å and 3 O at 2.73 to 2.78 Å, where O had 1 Te at 1.92 Å, 3 Mg at 2.02 to 2.27 Å and 2 O at 2.62 to 2.70 Å, and lies 0.4 Å off the site. At a charge of 0, with one unpaired electron and 83% of the atoms' spin on one Te and four O, it has 3 Mg at 2.24 to 2.48 Å, 1 Te at 2.57 Å and 2 O at 2.69 to 2.72 Å, where O had 1 Te at 1.92 Å, 3 Mg at 2.02 to 2.27 Å and 1 O at 2.70 Å, and lies 0.5 Å off the site. At a charge of −1, it has 3 Mg at 2.23 to 2.48 Å, 1 Te at 2.62 Å and 1 O at 2.72 Å, where O had 1 Te at 1.92 Å and 3 Mg at 2.02 to 2.27 Å, and lies 0.5 Å off the site.", "The charge 0 is stable by only 0.05 eV, which is within this method's error, so it may not be stable at all. HSE06 often makes so wide a gap too narrow, by a few tenths of an eV or, in the widest, by over 2 eV, so levels may lie further from one edge or both than is given, and one just inside the true gap may be missed.", "The remaining notes are on the crystal's structure and ground state.", "Learned potentials relaxed some other structures of this formula and put them higher, and DFT didn't calculate them, so one may still be lower."]}, "run_times": {"this_property": ["Our DFT code, r²SCAN single point (20 atoms, 54 k-points): 5 s on 4 vCPUs (AMD EPYC 9R45).", "Our DFT code, HSE06 single point with band energies (20 atoms, 3×3×3 k-mesh, bands at 2 k-points): 34 s on 16 vCPUs (AMD EPYC).", "Our DFT code, r²SCAN single point with band energies (20 atoms, 108 k-points, bands at 4 k-points): 10 s on 4 vCPUs (AMD EPYC).", "Our DFT code, r²SCAN DFPT Γ-point phonons, permittivity and Born charges with their ground state (20 atoms, 54 k-points, further k-points of its own for the field's response): 30 s on 16 vCPUs (AMD EPYC).", "pydefect, finite-size charge corrections, 13 runs: 2 to 4 s each on 4 vCPUs (AMD EPYC), summing to 33 s.", "Its runs, timed or not, include those on the perfect crystal, and the semilocal search for the defect's structures."]}}